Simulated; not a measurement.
{"formula": "Ba2Mg3F10", "space_group": "C2/m", "property": "point defect", "of": {"defect": "interstitial F"}, "method": {"name": "HSE06 supercell at one k-point, with the atoms held where r²SCAN left them after a search in PBEsol, and corrected for its size", "program": "VASP 6.6.1, with our DFT code for the band gap and the permittivities, and pydefect 0.10.1 for the correction", "known_error": "This sort of defect wasn't checked systematically, but donors' levels deeper than 0.1 eV were 0.3 eV from measured ones on average, and anion vacancies' 0.5 eV."}, "notes": ["Charges from +1 to −1 were calculated, in a supercell of 60 atoms whose images lie 9.7 Å apart. There, at one mean-value k-point, away from Γ, VASP relaxed eleven defect structures with PBEsol, and then, with r²SCAN, the best at each charge that the defect held. A relaxation stops, often at its first step in the second functional, once it is predicted to gain under 4 meV more in the first or 8 meV in the second, and that gain is counted. One that runs out of steps may have up to 50 meV left. The size correction (after Kumagai and Oba) uses a static permittivity of 8.7 to 11.4 by axis.", "Each charge's spin was chosen at a k-point that splits degenerate levels, and in PBEsol unless another came close there, so a higher one may be the true one. Only its likeliest places were calculated, so a lower one may have been missed. Only the nearest neighbours are listed, so longer bonds may be left out.", "The remaining notes are on the crystal's structure and ground state.", "The gap of a halide in r²SCAN is typically 25 to 35% too narrow, by our tests."], "caution": "Some of these results are doubtful; see the notes after them.", "structure": {"cell": {"a": 18.487, "b": 5.931, "c": 7.783, "beta": 112}, "sites": [["Ba", "4i", 0.1143, 0, 0.7203], ["Ba", "4i", 0.2172, 0, 0.3154], ["Mg", "4g", 0, 0.2465, 0], ["Mg", "4i", 0.3227, 0, 0.984], ["Mg", "4i", 0.4262, 0, 0.5456], ["F", "4e", 0.25, 0.25, 0], ["F", "4h", 0, 0.2805, 0.5], ["F", "4i", 0.0168, 0, 0.1801], ["F", "4i", 0.2634, 0, 0.7195], ["F", "4i", 0.3664, 0, 0.2566], ["F", "4i", 0.4781, 0, 0.8179], ["F", "8j", 0.1107, 0.2473, 0.0263], ["F", "8j", 0.148, 0.262, 0.4736]], "relaxed_in": "r²SCAN", "starting_structure": "a calculated one from the Materials Project"}, "values": {"host_band_gap_eV": 9.49, "stable_charges": [1, 0, -1], "transition_levels": [{"charges": "+1/0", "above_valence_band_eV": 1.06, "below_conduction_band_eV": 8.43}, {"charges": "0/-1", "above_valence_band_eV": 1.77, "below_conduction_band_eV": 7.72}]}, "ground_state": {"method": "r²SCAN", "program": "our DFT code", "energy_above_hull_meV_per_atom": 0, "magnetic_order": "none"}, "notes_on_the_results": {"notes": ["VASP then ran HSE06 on three of the defect's structures and on the perfect cell, with the atoms held. Those are the states that were stable in r²SCAN or might become so, and the hybrid hasn't tested any other charge. The valence-band top is the perfect cell's highest level, moved by r²SCAN's step from its k-point to the true top, and the gap of 9.5 eV is HSE06's by our DFT code.", "As the Fermi level rises through the gap, the defect's charge goes from +1 to 0, then −1. (+1/0) lies 1.06 eV above the valence-band top and 8.43 eV below the conduction-band bottom. (0/−1) lies 1.77 eV above the valence-band top and 7.72 eV below the conduction-band bottom.", "Counting from the valence-band top, the study from r²SCAN's energies, in the same gap, has (+1/0) at 1.25 eV; (0/−1) at 2.07 eV.", "At a charge of −1, it has 1 Mg at 1.92 Å and 2 Ba at 2.47 Å, and 2 F atoms have moved 0.7 to 0.8 Å away from it. At a charge of 0, with one unpaired electron and 78% of the atoms' spin on two F, it has 1 Mg at 1.95 Å, 2 F at 2.03 to 2.09 Å and 2 Ba at 2.61 Å. At a charge of +1, it has 2 F at 1.71 Å.", "At a charge of +1, HSE06 leaves a force of 0.8 eV/Å, net of any in the perfect cell, on an atom, so that state might gain up to some tenths of an eV by relaxing.", "In the study in r²SCAN, the last hole at a charge of +1 is bound hardly more deeply, if at all, than one that traps itself in the perfect crystal, which gains 1.97 eV with its self-interaction avoided. So it may belong or pass to the host, and that charge may not be stable. HSE06 often makes so wide a gap too narrow, by a few tenths of an eV or, in the widest, by over 2 eV, so levels may lie further from one edge or both than is given, and one just inside the true gap may be missed."]}, "run_times": {"this_property": ["Our DFT code, r²SCAN single point (30 atoms, 24 k-points): 8 s on 16 vCPUs (Intel Xeon).", "Our DFT code, HSE06 single point with band energies (30 atoms, 16 k-points, bands at 1 k-point): 2.1 min on 16 vCPUs (AMD EPYC).", "Our DFT code, r²SCAN single point with band energies (30 atoms, 48 k-points, bands at 4 k-points): 13 s on 16 vCPUs (AMD EPYC).", "Our DFT code, r²SCAN DFPT Γ-point phonons, permittivity and Born charges with their ground state (30 atoms, 24 k-points, further k-points of its own for the field's response): 5 s on one H100 GPU.", "pydefect, finite-size charge corrections, 14 runs: 2 to 4 s each on 4 vCPUs, summing to 30 s.", "Its runs, timed or not, include those on the perfect crystal, and the semilocal search for the defect's structures."]}}